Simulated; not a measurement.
{"property": "charge levels of a point defect", "host": "zinc-blende ZnTe", "formula": "ZnTe", "space_group": "F-43m", "defect": "a vacancy of Te", "symbol": "v_Te", "method": "The defects' values and the gaps are calculated by DFT, and not measured. The main ones are the hybrid HSE06's, with r²SCAN's beside them where those were obtained. The program is the DFT code, a plane-wave PAW code, at 420 eV, with one mean-value k-point in each supercell. In every functional the cell is held at r²SCAN's lattice, and the host's sites and the distances between them are r²SCAN's. At each charge r²SCAN relaxed many starts in the small cell (sites, bonds made or broken, spins and random moves), and the best of those in the main cell. HSE06 then relaxed the best few at the charges that might be stable, with further starts where a carrier might settle on one atom. Charged cells have Kumagai and Oba's correction (Phys. Rev. B 89, 195205), by our own code, with the static permittivity. Band edges are the perfect crystal's in the same functional, a hybrid's from a coarse mesh plus r²SCAN's change to a fine one, and they aren't shifted to the measured gap. As a check of the size, r²SCAN's lowest structures were relaxed again in the large cell. There is no spin–orbit coupling, dispersion term or vibrational energy. Each run's spin is collinear and fixed. Open shells with no net spin were tried only on dangling bonds in a covalent crystal, or where some moments had turned over by themselves. Holes on separate anions were mostly tried only with parallel spins, so their net spin is undecided.", "known_error": "Against 60 measured levels of pairs, most of them in Si and none a deep one in an oxide, this method's HSE06 missed by 0.09 eV on average and by at most 0.42, so close levels or spins may be in the wrong order, and 14 of the 60 came out metastable or at or beyond a band's edge. Against 18 measured binding energies HSE06 missed by 0.21 eV on average and by at most 0.74, nearly always binding too strongly. Other functionals' values weren't checked against measurements. Levels in wide-gap oxides and nitrides are probably less sure, since they move with the share of exact exchange. The large cell moved about 95% of r²SCAN's levels and bindings by 0.09 eV or less, though it tends to move a layered host's further. Searching 61 defects again, with three times the random moves, found a lower state in HSE06 for 5 of them, by 0.2 to 0.5 eV, and at 7 of 183 stable charges.", "definitions": "Each charge has the lowest sites, shape and spin that were found for it, so a level may join states on unlike sites. Levels are thermodynamic. Stable charges, structures and unlabelled values are HSE06's. A level at or just beyond an edge is of a localised state, and may lie inside the real gap, above all where HSE06's is too narrow. Another functional's values are for the same charges, from its own valence band, and may lie outside its own gap. They're left out where no such state was obtained in it, or its lowest isn't counted. A state isn't counted if a carrier has over 30% of its weight spread on the far half of the atoms, so shallow, hydrogen-like levels are missing, and such a donor or acceptor shows as charged across the gap. Nor is one in which the host breaks down at an extreme charge, by joining its anions with more holes than the parts bring or by further atoms leaving their sites, though most that have a milder charge's shape do count, as do most pairs with v_O at +2. Such states weren't searched in full. A state's energy is its cell's less the perfect cell's, with its electrons exchanged at the valence band's top and no reservoir for its atoms. Its nearest atoms are in Å from its middle. An atom's moment is the spin in its share of the cell, which can be a neighbour's dangling bond's. A small v is a vacancy.", "notes_with_values_in_HSE06_unless_they_name_another_method": ["Some of these results are doubtful; see the notes after them."], "band_gap_eV": {"HSE06": 2.24, "r2SCAN": 1.79}, "stable_charges_in_HSE06": [2, 0], "charge_transition_levels": [{"transition": "(+2/0)", "above_valence_band_eV": {"HSE06": 1.07, "r2SCAN": 0.77, "r2SCAN_in_the_large_cell": 0.77}, "below_conduction_band_in_HSE06_eV": 1.17}], "levels_of_metastable_charges_between": [{"transition": "(+2/+1)", "above_valence_band_eV": {"HSE06": 1.56, "r2SCAN": 1.24, "r2SCAN_in_the_large_cell": 1.24}, "below_conduction_band_in_HSE06_eV": 0.67}, {"transition": "(+1/0)", "above_valence_band_eV": {"HSE06": 0.57, "r2SCAN": 0.29, "r2SCAN_in_the_large_cell": 0.29}, "below_conduction_band_in_HSE06_eV": 1.67}], "states": [{"method": "HSE06", "charge": 2, "stable_for_fermi_levels_eV": [0.0, 1.07], "net_spin_μB": 0, "structure": "A 4-fold site of Te is empty.", "energy_eV": {"HSE06": 6985.568}, "of_which_Kumagai_Oba_correction_eV": 0.27, "nearest_atoms": ["Zn -1.90 1.90 1.90", "Zn -1.90 -1.90 -1.90", "Zn 1.90 1.90 -1.90", "Zn 1.90 -1.90 1.90"]}, {"method": "HSE06", "charge": 1, "stable_for_fermi_levels_eV": null, "net_spin_μB": 1, "structure": "A 4-fold site of Te is empty. Its largest moments, in μB, are 0.51 on Zn.", "energy_eV": {"HSE06": 6987.132}, "of_which_Kumagai_Oba_correction_eV": 0.031}, {"method": "HSE06", "charge": 0, "stable_for_fermi_levels_eV": [1.07, 2.24], "net_spin_μB": 0, "structure": "A 4-fold site of Te is empty. Of the host's other atoms, these have drawn together: Zn–Zn from 4.32 to 2.54 Å.", "energy_eV": {"HSE06": 6987.699}, "of_which_Kumagai_Oba_correction_eV": 0, "nearest_atoms": ["Zn -0.90 1.42 0.89", "Zn 0.90 1.42 -0.90", "Zn -1.83 -1.81 -1.83", "Zn 1.83 -1.82 1.83"]}], "search": {"charges_tried": [-2, -1, 0, 1, 2, 3, 4], "r2SCAN_relaxations_in_the_small_cell": 335, "r2SCAN_relaxations_in_the_main_cell": 35, "HSE06_relaxations": 6}, "host_crystal": {"lattice": "relaxed in r²SCAN", "primitive_cell_Å": ["3.0569 -3.0569 0.0000", "-3.0569 0.0000 -3.0569", "3.0569 3.0569 0.0000"], "atoms_Å": ["Zn 0.0000 0.0000 0.0000", "Te 1.5284 -1.5284 -1.5284"], "static_permittivity_in_r2SCAN_xx_yy_zz": [10.5, 10.5, 10.5], "supercells": {"small": {"atoms": 64, "nearest_image_Å": 12.2}, "main": {"atoms": 216, "nearest_image_Å": 18.3, "matrix": [[-3, -6, -3], [-3, 0, 3], [-3, 0, -3]], "k_point": [0.23, -0.23, -0.25]}, "large": {"atoms": 384, "nearest_image_Å": 24.5}}}, "notes_on_the_results": {"notes_with_values_in_HSE06_unless_they_name_another_method": ["In r²SCAN, at some Fermi levels, the atoms of v_Te are lower as another defect of charge -2, which isn't counted. There: One Zn lies 0.38 Å from a 4-fold site of Te, with 3 Zn at 2.34 to 2.59 Å. One Zn lies between the sites, with 2 Zn at 2.54 to 2.64 Å and 2 Te at 2.64 to 2.71 Å. A 4-fold site of Zn is empty, 2.92 Å from the Zn and 1.24 Å from the Zn. A 4-fold site of Zn is empty, 2.65 Å from the Zn and 4.14 Å from the Zn. The two empty sites are 4.32 Å apart. Those two atoms are 2.54 Å apart.", "v_Te(-2) has a state in which atoms of the host have left their sites to take the further electrons, which isn't counted. It would lie under the more positive charges for a Fermi level above 1.69 eV.", "v_Te(-1) has a state in which atoms of the host have left their sites to take the further electrons, which isn't counted. It would lie under the more positive charges for a Fermi level above 1.90 eV."]}, "run_times": ["search of many r²SCAN relaxations, four at a time, in the small cell, 7 runs (63 atoms): 1,053 to 3,174 s each on 16 vCPUs (AMD EPYC).", "r²SCAN relaxation, in the main cell, 36 runs: 6 to 43 s each on one H100.", "HSE06 band edges, in the primitive cell (2 atoms): 12 s on 32 vCPUs (AMD EPYC).", "r²SCAN band edges, in the primitive cell, 2 runs (2 atoms): 6 to 27 s each on 32 vCPUs (AMD EPYC).", "HSE06 relaxation, in the main cell, 7 runs: 19 to 80 s each on one H100.", "r²SCAN relaxation, in the large cell, 4 runs: 12 to 31 s each on one H100."]}